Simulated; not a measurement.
{"material": "I4/mcm Fe₂B(001) on Pm-3m TmAu(100)", "family": "joints between two conductors", "design": {"substrate": "TmAu", "film": "Fe2B", "fit": 1}, "method": "One abrupt interface between two stoichiometric slabs in vacuum, at 0 K, with the film strained to the substrate. Indices are on the axes of each space group's standard setting. Each crystal was relaxed beforehand in r²SCAN+rVV10 in VASP. The learned potential PET-MAD ranked its faces and endings, and with D3 chose the arrangement, and but for magnetic metals and some other magnets set the film's thinning and inner displacements and each slab's far face, which DFT holds as they are. r²SCAN+rVV10 in our DFT code (PAW, 480 eV, dipole correction) relaxed up to 6 Å on each side of the interface, and the same atoms of each slab alone, for up to three pairs of endings. The values are those of the pair with the highest work of separation less the cost of its two cuts, which is the potential's less what the bare slabs gain in DFT.", "check_against_measurements": {"summary": "The works were compared with published values for 30 pairs. The 6 pairs of solid elements, whose values rest on estimated surface energies, were 0.27 J/m² off (root mean square), but the 24 of a metal on a carbide, nitride or boride, mostly measured as liquid drops and then raised by 28% (the median by which the solid metals' calculated surface energies exceed their liquids' measured surface tensions), were 1.3 J/m² too high on average, and their differences hardly beat predicting none (1.15 against 1.26 J/m²). The work functions of 41 faces, nearly all of elements, were 0.31 eV off, and 0.11 eV too low on average. Works between other compounds, and the distance, are unchecked. About a fifth of the library was added after this comparison: most of its magnets, ordered alloys and semimetals, every crystal of over 24 atoms, and those with Pr, Nd or a noble gas.", "properties": {"work of separation": {"bar": "missed, with an error in a change of 1.18 J/m², against a bar of 0.45 and 1.44 for predicting no change", "least_change_taken_as_resolved": "1.45 J/m²"}, "contact potential": {"bar": "missed, with an error in a change of 0.41 eV, against a bar of 0.30 and 0.82 for predicting no change", "least_change_taken_as_resolved": "0.45 eV"}}}, "known_limit": "Where our DFT code holds a lanthanide's 4f shell in the core, it uses pslibrary's PAW files with an added f projector. That projector was set by agreement with VASP, so a repeat in VASP isn't wholly independent.", "warnings": ["The 4f electrons of Tm are held in the core, as for a trivalent atom, by pslibrary's PAW files with an added f projector that was set by agreement with VASP.", "Nothing tests how far the two crystals would react in time, or whether this interface could be grown. Other faces, endings or oxygen contents can give very different values."], "substrate": {"formula": "TmAu", "space_group": "Pm-3m", "lattice_lengths_A": [3.51, 3.51, 3.51], "face": "(100)", "cells_in_the_ending": 1, "outer_planes_before_relaxing": "Tm, Au at 1.8 Å", "on_the_relaxed_bare_face": "each element's outermost atom lies at a depth of 0.0 Å for Tm and 1.5 Å for Au", "bare_work_function_eV": 3.66}, "film": {"formula": "Fe2B", "space_group": "I4/mcm", "lattice_lengths_A": [5.081, 5.081, 4.226], "face": "(001)", "cells_in_the_ending": 1, "outer_planes_before_relaxing": "B₂, Fe₄ at 1.1 Å, B₂ at 2.1 Å", "on_the_relaxed_bare_face": "each element's outermost atom lies at a depth of 0.0 Å for B and 0.7 Å for Fe", "note": "The lattice lengths are the unstrained crystal's, and the bare levels the strained film's.", "bare_work_function_eV": 5.36}, "fit": "1 cell of Fe₂B(001) on 2 of TmAu(100), with [100] along [011], in 24.6 Å² and 52 atoms; the film is strained by −2.3% and −2.3% in the plane and +2.5% along its normal", "values": {"work_of_separation_J_per_m2": 4.53, "shortest_distance_across_A": 2.72, "contact_potential_eV": 1.7}, "standard_errors": {}, "definitions": {"work_of_separation_J_per_m2": "The energy to part the interface into two relaxed slabs, with the film still strained.", "shortest_distance_across_A": "The shortest distance between an atom of the substrate and one of the film.", "contact_potential_eV": "The film's work function less the substrate's, on the bare faces that join."}, "search": ["the learned potential PET-MAD, with D3's dispersion, relaxed 48 placings of 6 pairs of endings, and has a work of separation of 5.53 J/m² for this one", "TmAu ends, before relaxing and in one cell of its face, in Tm, Au at 1.8 Å", "Fe₂B ends, before relaxing and in one cell of its face, in B₂, Fe₄ at 1.1 Å, B₂ at 2.1 Å", "the potential has no spin, and was given Y in place of Tm and Cr in place of Fe", "in the search, ferromagnetic Fe₂B kept its bulk's structure throughout"], "other_endings": ["in the same DFT with Fe₂B ending in B, Fe₄ at 1.1 Å, B₂ at 2.1 Å (the cut goes through a plane of B₂, and leaves it partly filled, with B), which ranks 1.10 J/m² behind: contact potential +1.67 eV and work of separation 3.79 J/m², with a bare work function of 5.33 eV for Fe₂B and Fe–Tm nearest across (its joined cell's furthest atom, of B, moved 0.17 Å)"], "bonding": "shortest distance across 2.72 Å (Fe–Tm, the film's atom first); contacts within 1.17 times their covalent radii and 0.7 Å of both atoms' shortest: Fe–Tm 32.5 per nm² at 2.72–3.30 Å, B–Tm 32.5 per nm² at 2.84 Å", "structure": {"cell_A": [[3.51, 3.51, 0.0], [-3.51, 3.51, 0.0], [0.0, 0.0, 40.32]], "symbols": "Au Tm Au Tm Au Tm Au Tm Au Tm Au Tm Au Tm Au Tm Fe Fe Fe Fe B B Fe Fe Fe Fe B B Fe Fe Fe Fe B B Fe Fe Fe Fe B B Fe Fe Fe Fe B B Fe Fe Fe Fe B B", "substrate_atoms": 16, "positions_from_the_learned_potential_A": [[1.75, 1.76, 7.19], [3.5, 3.51, 8.8], [1.75, 1.76, 10.65], [0.0, 0.0, 12.45], [1.75, 1.75, 14.2], [-0.0, 7.01, 16.07], [-1.76, 5.25, 17.84], [-0.01, 7.01, 19.77], [1.75, 5.27, 7.19], [-0.01, 3.51, 8.8], [-1.76, 1.76, 10.65], [0.0, 3.51, 12.45], [1.75, 5.26, 14.2], [-0.0, 3.5, 16.07], [1.74, 5.26, 17.83], [-0.0, 3.49, 19.77], [-0.0, 4.67, 33.13], [-0.0, 2.32, 33.13], [2.33, 3.49, 33.13], [-2.34, 3.49, 33.13], [-1.76, 5.25, 32.05], [1.75, 5.25, 32.05], [-0.0, 1.16, 30.96], [-0.0, 5.83, 30.96], [-1.18, 3.49, 30.96], [1.17, 3.49, 30.96], [1.75, 5.25, 29.88], [-1.76, 5.25, 29.88], [-0.0, 4.67, 28.8], [-0.0, 2.32, 28.8], [2.33, 3.49, 28.8], [-2.34, 3.49, 28.8], [-1.76, 5.25, 27.71], [1.75, 5.25, 27.71], [-0.0, 1.16, 26.63], [-0.0, 5.83, 26.63], [-1.18, 3.49, 26.63], [1.17, 3.49, 26.63], [1.75, 5.25, 25.55], [-1.76, 5.25, 25.55], [-0.0, 4.67, 24.46], [-0.0, 2.32, 24.46], [2.33, 3.49, 24.46], [-2.34, 3.49, 24.46], [-1.76, 5.25, 23.38], [1.75, 5.25, 23.38], [-0.0, 1.16, 22.3], [-0.0, 5.83, 22.3], [-1.18, 3.49, 22.3], [1.17, 3.49, 22.3], [1.75, 5.25, 21.21], [-1.76, 5.25, 21.21]], "relaxed_positions_A": [[1.75, 1.76, 7.19], [3.5, 3.51, 8.8], [1.75, 1.76, 10.65], [0.0, 0.0, 12.45], [1.75, 1.75, 14.2], [-0.0, 7.02, 16.03], [-1.76, 5.26, 17.78], [-0.0, 7.01, 19.61], [1.75, 5.27, 7.19], [-0.01, 3.51, 8.8], [-1.76, 1.76, 10.65], [0.0, 3.51, 12.45], [1.75, 5.26, 14.2], [-0.0, 3.51, 16.03], [1.75, 5.26, 17.78], [-0.0, 3.5, 19.61], [-0.0, 4.67, 32.83], [-0.0, 2.33, 32.83], [2.33, 3.5, 32.83], [-2.34, 3.5, 32.83], [-1.76, 5.25, 31.74], [1.75, 5.25, 31.74], [-0.0, 1.16, 30.66], [-0.0, 5.84, 30.66], [-1.18, 3.5, 30.66], [1.17, 3.5, 30.66], [1.75, 5.25, 29.58], [-1.76, 5.25, 29.58], [-0.0, 4.67, 28.49], [-0.0, 2.33, 28.49], [2.33, 3.5, 28.49], [-2.34, 3.5, 28.49], [-1.76, 5.25, 27.41], [1.75, 5.25, 27.41], [-0.0, 1.16, 26.33], [-0.0, 5.84, 26.33], [-1.18, 3.5, 26.33], [1.17, 3.5, 26.33], [1.75, 5.25, 25.26], [-1.76, 5.25, 25.26], [-0.0, 4.67, 24.17], [-0.0, 2.33, 24.17], [2.34, 3.5, 24.17], [-2.34, 3.5, 24.17], [-1.76, 5.25, 23.11], [1.75, 5.25, 23.1], [-0.0, 1.25, 22.02], [-0.0, 5.75, 22.02], [-1.26, 3.5, 22.02], [1.26, 3.5, 22.02], [1.75, 5.25, 20.99], [-1.76, 5.25, 20.98]], "largest_force_eV_per_A": 0.033}, "run_times": ["structure search with the learned potential PET-MAD and D3 (52 atoms): 93 s on 16 vCPUs (AMD EPYC).", "r²SCAN+rVV10 relaxation of a slab in our DFT code, 4 runs (36 to 52 atoms): 146 to 2,009 s each on 16 vCPUs (AMD EPYC, Intel Xeon).", "r²SCAN+rVV10 single point of a slab in our DFT code, 5 runs (16 to 52 atoms): 31 to 447 s each on 16 vCPUs (AMD EPYC).", "r²SCAN+rVV10 relaxation of a slab in our DFT code (16 atoms): 44 s on 16 vCPUs (AMD EPYC)."]}